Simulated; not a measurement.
{"formula": "ZrTe", "space_group": "P4/nmm", "property": "optical response and colour of a metal", "method": {"name": "r²SCAN+rVV10", "program": "dft", "known_error": "In our tests on 21 metals, its reflectance near 633 nm missed the measured one by 4 percentage points in the median, but by 19 to 28 in copper, TiN and AuAl₂, and in an earlier test by 38 in VN."}, "notes": ["The spectrum is that of independent particles, without local fields or spin–orbit coupling. The free electrons' damping isn't calculated, but taken as 0.1 eV. The transitions between bands are smeared by 0.1 eV, and their lifetimes, which would smooth peaks and dips, are left out.", "A reflectance is a flat surface's at normal incidence, and the colour is that of its mirror reflection in daylight. They and ε are means over polarisations. The film is free-standing and has that mean ε, and the sunlight is AM1.5G. The sphere is far smaller than the wavelength, and a value for a range is a mean over photon energy. The dip is the lowest clear local minimum from 390 to 750 nm, and its place is only rough.", "Local fields would change ε most for light polarised perpendicular to its layers.", "The lowest plasmon is taken as the first energy at which ε₁ rises through zero with an ε₂ under 2, or under 5 if that zero is sharp. The strongest peak of energy loss can lie far higher. Over 8 eV ε₁ often grazes zero, so the plasmon can be many eV wide, and another zero could have counted. Its energy hasn't been tested against measurement."], "values": {"unscreened_plasma_energy_of_free_electrons_eV": 2.41, "least_unscreened_plasma_energy_over_polarisations_eV": 1.52, "polarisation_of_plasmon_and_onset": "across c", "lowest_plasmon_eV": 18.23, "interband_onset_eV": null, "reflectance_percent": {"450 nm": 35, "550 nm": 43, "633 nm": 41, "650 nm": 41}, "permittivity_at_633_nm": {"ε1": 6.0, "ε2": 13}, "dip_in_reflectance": {"wavelength_nm": 420, "reflectance_percent": 34}, "interband_ε2": {"0.5 eV": 58, "0.75 eV": 35, "1 eV": 19, "1.25 eV": 15, "1.5 eV": 14, "2 eV": 14, "3 eV": 8.6, "5 eV": 9.6}, "colour_CIELAB": {"L*": 71, "a*": -4, "b*": 7, "C*": 8}, "sunlight_absorbed_by_an_opaque_piece_percent": 54, "daylight_through_a_10_nm_film_percent": 33, "width_of_hyperbolic_range_eV": 0.0, "absorption_of_a_small_sphere_in_water_um2_per_um3": {"400 to 700 nm": 15, "700 to 1350 nm": 8.0}, "mean_interband_ε2_from_800_to_2500_nm": 25}, "structure": {"origin_choice": 2, "cell": {"a": 3.788, "c": 7.05}, "sites": [["Zr", "2c", 0.25, 0.25, 0.1295], ["Te", "2c", 0.25, 0.25, 0.6986]], "relaxed_in": "r²SCAN+rVV10", "starting_structure": "a calculated one from the Alexandria database"}, "ground_state": {"method": "r²SCAN+rVV10", "program": "dft", "energy_above_hull_meV_per_atom": 54, "magnetic_order": "none"}, "notes_on_the_results": {"notes": ["The free electrons' plasma energy is 2.41 eV (2.8 across c and 1.5 along c). The plasmon is given for light polarised across c, where the crystal conducts best. That polarisation's ε₁ first rises through zero at 1.19 eV, but with an ε₂ of 17 that is too damped to count as a plasmon. The lowest zero that is sharp, or has little loss, is the plasmon at 18.23 eV.", "Up to 8 eV, the mean ε₂ of the transitions between bands has a local peak of 13 at 4.2 eV. For light polarised across c, the ε₂ of the transitions between bands is already over 1 at 0.3 eV, the lowest energy that is looked at, so no onset is given. A clear window, in which it stays under 1 just above the plasmon, is looked for only where the plasmon lies under 5 eV.", "At 633 nm, by axis, ε is 6.0 + 16i across c and 6.1 + 9.1i along c. Depending on the polarisation, it reflects 45% across c and 34% along c, a contrast of 11 points.", "Between 0.5 and 5 eV, a small sphere of it in water absorbs with its most prominent peak at 2.67 eV, where its cross-section for each volume is 21 μm² per μm³ and ε is 1.3 + 10i for the polarisation that absorbs most. By 5 eV that cross-section has risen further, to 52. The sphere's plasmon needs ε₁ near −3.5 and a small ε₂.", "From 5.48 eV to 5.92 eV, ε₁ is negative for one polarisation and positive for another, and that is the widest of several such stretches. But to count as hyperbolic it has to be larger in size than ε₂ in both, and no such range is 0.05 eV wide. Within that stretch it comes nearest at 5.76 eV, where ε is 0.49 + 7.7i across c and −3.5 + 7.9i along c.", "The remaining notes are on the crystal's structure and ground state.", "The crystal lies 54 meV per atom above another structure of this formula, a measured one (COD 1541211) in space group P-6m2."]}, "run_times": {"this_property": ["r²SCAN+rVV10 single point with independent-particle optics (4 atoms, 576 k-points, 39 empty bands): 16 min on 4 vCPUs (AMD EPYC)."]}}